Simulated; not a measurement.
{"material": "amorphous Hf₀.₇Mg₀.₃O₁.₇ on monolayer WSe₂", "family": "amorphous insulators on monolayer channels", "design": {"channel": "WSe2", "host": "Hf", "guest": "Mg", "share": 0.3, "nitrogen": 0}, "what": "one periodic stack of amorphous Hf₀.₇Mg₀.₃O₁.₇ and monolayer WSe₂, with two interfaces", "formula": "Hf33Mg14W12H8O84Se24", "method": "A stack is periodic, with one perfect trigonal prismatic sheet of 12 formula units between the two faces of a film of the insulator. The film was melted and quenched alone by the learned potential PET-MAD, with every mass set to 25 u, and four hydrogens on each face, which extra anions balance (two H₂O in an oxide). Restraints kept it within 21 Å, the anions apart, and each hydrogen on an anion near its face. That potential, with D3's dispersion, laid the sheet on the film and set the stack's height. Then r²SCAN+rVV10 relaxed its atoms for up to about eight steps at Γ, and r²SCAN at one other k-point lined up the sheet and the film's middle by the potentials at their atoms. The insulator's edges are medians over 6 cells of the glass alone, which PET-MAD quenched and r²SCAN relaxed. They are from PBE0 with 1/ε∞ of exact exchange, in one snapshot of PET-MAD's zero-point and 300 K vibrations. The sheet is cut from the 2H crystal, as r²SCAN+rVV10 relaxes that. Its edges are the free sheet's in HSE06, each moved as spin–orbit coupling moves r²SCAN's. The code is our DFT code, but for the crystal, the spin–orbit shifts and the glass's ε∞, which are VASP's.", "check_against_measurements": {"summary": "This method failed its check, against 20 barriers for holes by photoemission on MoS₂ and WS₂ of one or more layers. A change of insulator was 1.31 eV off (root mean square), where 0.5 was allowed and predicting no change gives 1.28. The values were 1.0 eV off, and the worst, one each of TiO₂ and ZnO, 2.5 eV. Three changes of channel on silica were 0.95 eV off, against 0.57. Six conduction edges by internal photoemission were from 0.4 eV too low to 1.4 eV too high. These figures are from before hydrogen was tethered to the anions in the melt. The channel's gap, which the barrier for electrons subtracts, is unchecked, as are the density, the permittivity and the bonds.", "properties": {}}, "caveats": ["The barriers rest on the dipoles of the film's faces, which the potential and the assumed amount of hydrogen set, and the standard errors leave that out. The potential feels no long-range field, and nothing keeps a film unpolarised. So a stack's barriers are for the film's middle, between faces whose own can differ by 2 eV. An insulator that is grown on a sheet may meet it quite differently, and its screening of the sheet's gap isn't included.", "A stack has a gap if r²SCAN gives it over 0.3 eV at its one k-point. The others are averaged in, and the mean is unsound if they are the majority.", "By our own rule, a cell is partly crystallised if its cations' strongest Bragg peak is over half a perfect crystal's. Glassy ones have 0.15 to 0.4 of it, and some lie between.", "The hybrid's gaps of these glasses can miss those of real films by about 2 eV either way. Silica's is 9.9 eV against a measured 8.9 (Afanas'ev and Stesmans, 2000).", "The quick quench leaves defects in some films, such as molecules of water, or silicon with under four anions."], "this_stack": {"electron_barrier_ev": 1.158, "hole_barrier_ev": 3.164, "r2scan_gap_at_one_k_point_ev": 2.309}, "mean_of_all_stacks": {"electron_barrier_ev": 1.982, "hole_barrier_ev": 2.342, "percent_with_a_gap": 100.0}, "partly_crystallised": false, "strongest_bragg_peak_of_the_cations": 0.219, "closest_pair_across_without_hydrogen": {"atoms": "Se–O", "angstrom": 3.04}, "hydrogens_on_no_anion": 0, "oxygens_with_two_or_more_hydrogens": 0, "quench_ps": 14.4, "structure_from_learned_potential": {"lattice_angstrom": [[11.424, 0.0, 0.0], [-5.712, 9.894, 0.0], [0.0, 0.0, 27.053]], "sites_fractional": [["W", 0.1839, 0.6794, 0.0522], ["Se", 0.8507, 0.3458, 0.9907], ["Se", 0.8519, 0.347, 0.114], ["W", 0.351, 0.0125, 0.052], ["Se", 0.0178, 0.6794, 0.9906], ["Se", 0.0175, 0.6793, 0.1139], ["W", 0.1835, 0.1782, 0.0513], ["Se", 0.8516, 0.8468, 0.9908], ["Se", 0.851, 0.8454, 0.114], ["W", 0.3514, 0.5142, 0.0511], ["Se", 0.0172, 0.1792, 0.9904], ["Se", 0.0196, 0.1806, 0.1137], ["W", 0.5175, 0.846, 0.0524], ["Se", 0.1838, 0.513, 0.9903], ["Se", 0.1853, 0.5129, 0.1133], ["W", 0.5195, 0.3459, 0.0514], ["Se", 0.1843, 0.0115, 0.9902], ["Se", 0.1846, 0.0135, 0.1133], ["W", 0.6848, 0.6793, 0.052], ["Se", 0.3517, 0.3459, 0.99], ["Se", 0.3516, 0.3467, 0.111], ["W", 0.8528, 0.0132, 0.0528], ["Se", 0.5189, 0.6812, 0.9903], ["Se", 0.5172, 0.6787, 0.1133], ["W", 0.6849, 0.1805, 0.0528], ["Se", 0.3514, 0.8456, 0.9909], ["Se", 0.3508, 0.8461, 0.1137], ["W", 0.8511, 0.5128, 0.0522], ["Se", 0.5184, 0.1781, 0.9904], ["Se", 0.517, 0.1796, 0.1136], ["W", 0.0177, 0.8458, 0.0522], ["Se", 0.6854, 0.5133, 0.9901], ["Se", 0.6839, 0.5123, 0.1135], ["W", 0.0177, 0.3462, 0.0521], ["Se", 0.6867, 0.014, 0.9924], ["Se", 0.6845, 0.0127, 0.1141], ["O", 0.3757, 0.1257, 0.5038], ["Mg", 0.8399, 0.9037, 0.3571], ["O", 0.2809, 0.2817, 0.5261], ["Hf", 0.4654, 0.6004, 0.7602], ["O", 0.8329, 0.0504, 0.394], ["Hf", 0.3348, 0.5943, 0.6476], ["O", 0.7351, 0.5827, 0.6799], ["O", 0.3108, 0.6457, 0.7215], ["Mg", 0.7929, 0.8738, 0.5517], ["Hf", 0.3909, 0.3969, 0.2861], ["O", 0.3935, 0.2947, 0.4366], ["Mg", 0.5958, 0.987, 0.5888], ["O", 0.7063, 0.0298, 0.6532], ["O", 0.1013, 0.4188, 0.4038], ["O", 0.3176, 0.4027, 0.7647], ["O", 0.8669, 0.2637, 0.4679], ["O", 0.5033, 0.6099, 0.6836], ["O", 0.6525, 0.2865, 0.5115], ["O", 0.4527, 0.803, 0.6442], ["Hf", 0.1505, 0.3281, 0.8131], ["O", 0.495, 0.308, 0.7471], ["Hf", 0.9281, 0.2083, 0.5379], ["O", 0.8601, 0.5393, 0.5967], ["O", 0.7479, 0.9345, 0.8124], ["Hf", 0.2118, 0.1305, 0.4677], ["O", 0.5473, 0.9179, 0.893], ["O", 0.797, 0.8452, 0.7091], ["O", 0.1631, 0.4358, 0.6769], ["O", 0.3179, 0.2446, 0.3372], ["O", 0.2837, 0.0451, 0.4066], ["O", 0.3285, 0.7401, 0.3214], ["Hf", 0.5003, 0.3446, 0.5042], ["O", 0.3043, 0.3038, 0.2263], ["O", 0.9534, 0.1768, 0.8274], ["O", 0.4261, 0.05, 0.3314], ["Hf", 0.1104, 0.5689, 0.4582], ["O", 0.9937, 0.8004, 0.6877], ["O", 0.9528, 0.8385, 0.5873], ["Hf", 0.4986, 0.1517, 0.7817], ["O", 0.1386, 0.1814, 0.4055], ["Mg", 0.1247, 0.884, 0.7522], ["O", 0.4583, 0.9015, 0.4136], ["Mg", 0.8353, 0.767, 0.6453], ["O", 0.0119, 0.5542, 0.3152], ["Mg", 0.6373, 0.923, 0.3968], ["O", 0.5741, 0.4035, 0.5768], ["O", 0.2458, 0.0156, 0.5953], ["Hf", 0.122, 0.8327, 0.6338], ["O", 0.0945, 0.4539, 0.7899], ["O", 0.2401, 0.5874, 0.5809], ["O", 0.5261, 0.589, 0.2785], ["O", 0.1873, 0.7547, 0.7542], ["O", 0.6412, 0.2602, 0.3993], ["O", 0.0225, 0.1441, 0.488], ["Hf", 0.4284, 0.7936, 0.4752], ["Hf", 0.9561, 0.6616, 0.3592], ["O", 0.8878, 0.1332, 0.721], ["O", 0.6658, 0.4777, 0.4616], ["Hf", 0.3046, 0.8846, 0.368], ["O", 0.8835, 0.3296, 0.583], ["O", 0.9949, 0.0051, 0.3161], ["O", 0.5513, 0.8294, 0.7412], ["Mg", 0.3196, 0.3841, 0.3907], ["O", 0.5554, 0.3699, 0.3156], ["O", 0.5501, 0.1281, 0.5971], ["O", 0.6825, 0.7626, 0.6079], ["Hf", 0.8654, 0.5093, 0.6718], ["O", 0.1206, 0.1557, 0.7777], ["Hf", 0.689, 0.3159, 0.5845], ["O", 0.384, 0.2476, 0.6597], ["Hf", 0.7656, 0.3691, 0.4499], ["Hf", 0.0223, 0.2489, 0.6657], ["Mg", 0.6512, 0.6319, 0.3359], ["O", 0.6953, 0.2026, 0.7746], ["O", 0.3081, 0.59, 0.4728], ["O", 0.1308, 0.7563, 0.5673], ["Mg", 0.1594, 0.0588, 0.3531], ["Mg", 0.2362, 0.1983, 0.6084], ["O", 0.236, 0.7743, 0.4815], ["Mg", 0.5614, 0.3993, 0.6828], ["Hf", 0.2899, 0.2221, 0.7297], ["O", 0.0547, 0.222, 0.5936], ["Hf", 0.7287, 0.1806, 0.706], ["O", 0.2749, 0.4569, 0.3242], ["O", 0.1153, 0.9304, 0.4962], ["O", 0.4799, 0.1953, 0.8501], ["O", 0.7687, 0.0302, 0.5505], ["O", 0.0895, 0.4236, 0.5174], ["O", 0.2914, 0.0585, 0.7537], ["Mg", 0.5724, 0.573, 0.5827], ["O", 0.4979, 0.5349, 0.5098], ["O", 0.5129, 0.5497, 0.3917], ["O", 0.9179, 0.5775, 0.7426], ["O", 0.1108, 0.8471, 0.3495], ["O", 0.9175, 0.364, 0.6933], ["O", 0.3796, 0.4819, 0.6001], ["Hf", 0.9109, 0.0158, 0.773], ["O", 0.1734, 0.6788, 0.3947], ["Hf", 0.2953, 0.9425, 0.5326], ["O", 0.8121, 0.6273, 0.3057], ["Mg", 0.4831, 0.7201, 0.3059], ["Hf", 0.6459, 0.6439, 0.4457], ["O", 0.9239, 0.532, 0.4168], ["O", 0.7988, 0.7461, 0.5038], ["O", 0.959, 0.8634, 0.7829], ["Hf", 0.1033, 0.5591, 0.733], ["O", 0.4439, 0.6753, 0.8232], ["O", 0.6487, 0.8163, 0.3417], ["O", 0.4434, 0.9461, 0.7939], ["Hf", 0.5562, 0.872, 0.8244], ["Hf", 0.2918, 0.4692, 0.5337], ["O", 0.6895, 0.3262, 0.6642], ["O", 0.6039, 0.7995, 0.4567], ["O", 0.2443, 0.38, 0.8767], ["O", 0.5191, 0.068, 0.7063], ["O", 0.1363, 0.1683, 0.6772], ["Hf", 0.0402, 0.5357, 0.5747], ["Hf", 0.6337, 0.8367, 0.6738], ["O", 0.8054, 0.7199, 0.3911], ["Hf", 0.9689, 0.7551, 0.5244], ["Hf", 0.8204, 0.6944, 0.7473], ["Hf", 0.9813, 0.2097, 0.4239], ["O", 0.4545, 0.9041, 0.5353], ["Hf", 0.171, 0.554, 0.3413], ["Hf", 0.4592, 0.2083, 0.3718], ["O", 0.0744, 0.6175, 0.6518], ["O", 0.6406, 0.6131, 0.7759], ["O", 0.2853, 0.9032, 0.6719], ["Hf", 0.3817, 0.8571, 0.7253], ["O", 0.9726, 0.573, 0.5081], ["Mg", 0.417, 0.0918, 0.6494], ["H", 0.3102, 0.3172, 0.191], ["H", 0.9947, 0.9771, 0.2827], ["H", 0.8277, 0.6056, 0.2729], ["H", 0.649, 0.4112, 0.306], ["H", 0.877, 0.1891, 0.8329], ["H", 0.3127, 0.4724, 0.8827], ["H", 0.5851, 0.9983, 0.9126], ["H", 0.4715, 0.2664, 0.8653]]}, "structure_after_r2scan": {"lattice_angstrom": [[11.424, 0.0, 0.0], [-5.712, 9.894, 0.0], [0.0, 0.0, 27.053]], "sites_fractional": [["W", 0.2338, 0.7208, 0.044], ["Se", 0.9011, 0.3875, 0.9819], ["Se", 0.9017, 0.3883, 0.1054], ["W", 0.4009, 0.0548, 0.0439], ["Se", 0.068, 0.7216, 0.9819], ["Se", 0.0675, 0.7214, 0.1055], ["W", 0.2339, 0.2208, 0.0434], ["Se", 0.9012, 0.8884, 0.982], ["Se", 0.9011, 0.8876, 0.1053], ["W", 0.4017, 0.5557, 0.0433], ["Se", 0.0673, 0.2209, 0.9818], ["Se", 0.0684, 0.2217, 0.1056], ["W", 0.5682, 0.8886, 0.0437], ["Se", 0.2343, 0.555, 0.9818], ["Se", 0.2349, 0.5543, 0.1054], ["W", 0.5688, 0.3878, 0.0435], ["Se", 0.2348, 0.0546, 0.9816], ["Se", 0.2343, 0.0549, 0.1055], ["W", 0.734, 0.7212, 0.0435], ["Se", 0.4019, 0.3878, 0.9819], ["Se", 0.4016, 0.3884, 0.1045], ["W", 0.9017, 0.0552, 0.044], ["Se", 0.5681, 0.7228, 0.9814], ["Se", 0.5677, 0.7216, 0.1053], ["W", 0.7347, 0.221, 0.044], ["Se", 0.3998, 0.8872, 0.9826], ["Se", 0.4009, 0.8879, 0.1056], ["W", 0.9014, 0.5549, 0.0436], ["Se", 0.5682, 0.2206, 0.9821], ["Se", 0.5679, 0.2215, 0.1056], ["W", 0.0682, 0.8882, 0.0436], ["Se", 0.7347, 0.5547, 0.9817], ["Se", 0.7347, 0.5547, 0.1052], ["W", 0.0682, 0.3878, 0.0436], ["Se", 0.7358, 0.0552, 0.9823], ["Se", 0.7348, 0.0546, 0.1058], ["O", 0.3614, 0.1137, 0.5056], ["Mg", 0.8255, 0.8909, 0.3595], ["O", 0.2671, 0.2695, 0.5291], ["Hf", 0.4528, 0.5921, 0.7645], ["O", 0.818, 0.0371, 0.3971], ["Hf", 0.3212, 0.582, 0.6512], ["O", 0.7221, 0.5724, 0.6819], ["O", 0.2967, 0.6329, 0.7252], ["Mg", 0.7805, 0.8637, 0.5542], ["Hf", 0.378, 0.3852, 0.2866], ["O", 0.3768, 0.2831, 0.4389], ["Mg", 0.5835, 0.977, 0.5911], ["O", 0.6933, 0.0172, 0.6556], ["O", 0.0893, 0.4061, 0.4057], ["O", 0.3051, 0.3938, 0.7679], ["O", 0.8562, 0.2552, 0.4699], ["O", 0.4898, 0.5993, 0.687], ["O", 0.6381, 0.2747, 0.5138], ["O", 0.4358, 0.7915, 0.6491], ["Hf", 0.1374, 0.3165, 0.816], ["O", 0.4829, 0.2971, 0.7515], ["Hf", 0.915, 0.1995, 0.5399], ["O", 0.85, 0.5349, 0.5984], ["O", 0.7381, 0.9191, 0.8137], ["Hf", 0.196, 0.118, 0.4702], ["O", 0.5648, 0.9605, 0.888], ["O", 0.7843, 0.8346, 0.711], ["O", 0.1506, 0.4237, 0.6804], ["O", 0.3028, 0.2329, 0.339], ["O", 0.2698, 0.0326, 0.409], ["O", 0.3143, 0.7282, 0.3233], ["Hf", 0.4856, 0.3321, 0.5062], ["O", 0.3001, 0.3032, 0.2241], ["O", 0.9446, 0.1584, 0.8326], ["O", 0.4121, 0.038, 0.3339], ["Hf", 0.097, 0.5566, 0.46], ["O", 0.9785, 0.7861, 0.6897], ["O", 0.9401, 0.8284, 0.5897], ["Hf", 0.487, 0.1383, 0.7842], ["O", 0.1203, 0.1624, 0.4072], ["Mg", 0.114, 0.8731, 0.7547], ["O", 0.4428, 0.8876, 0.4162], ["Mg", 0.8211, 0.7556, 0.6475], ["O", 0.9992, 0.5431, 0.3166], ["Mg", 0.6221, 0.91, 0.3991], ["O", 0.5598, 0.3919, 0.5786], ["O", 0.2336, 0.0046, 0.5975], ["Hf", 0.1075, 0.8202, 0.6361], ["O", 0.0792, 0.4393, 0.7922], ["O", 0.2273, 0.5758, 0.5842], ["O", 0.5124, 0.5761, 0.2811], ["O", 0.1738, 0.7421, 0.7567], ["O", 0.6252, 0.2495, 0.402], ["O", 0.0116, 0.1369, 0.4904], ["Hf", 0.4141, 0.7812, 0.478], ["Hf", 0.9438, 0.6489, 0.3609], ["O", 0.8754, 0.1228, 0.7239], ["O", 0.6513, 0.4659, 0.4641], ["Hf", 0.2905, 0.8729, 0.3707], ["O", 0.8675, 0.3202, 0.5839], ["O", 0.9792, 0.9932, 0.3179], ["O", 0.5385, 0.8177, 0.7447], ["Mg", 0.3054, 0.3734, 0.3917], ["O", 0.5405, 0.3569, 0.3173], ["O", 0.5371, 0.1176, 0.5997], ["O", 0.6675, 0.7523, 0.6101], ["Hf", 0.8538, 0.5004, 0.6738], ["O", 0.11, 0.147, 0.7794], ["Hf", 0.6741, 0.3049, 0.5869], ["O", 0.3732, 0.2382, 0.6628], ["Hf", 0.7509, 0.3572, 0.4523], ["Hf", 0.0096, 0.237, 0.6685], ["Mg", 0.6367, 0.6188, 0.3383], ["O", 0.6829, 0.189, 0.7763], ["O", 0.2945, 0.5782, 0.4753], ["O", 0.1182, 0.745, 0.5694], ["Mg", 0.1443, 0.0461, 0.3544], ["Mg", 0.2267, 0.1893, 0.6111], ["O", 0.2221, 0.7629, 0.4825], ["Mg", 0.5496, 0.3896, 0.6871], ["Hf", 0.2789, 0.2133, 0.733], ["O", 0.0422, 0.2159, 0.5958], ["Hf", 0.7161, 0.1701, 0.708], ["O", 0.2605, 0.4447, 0.3248], ["O", 0.1, 0.9181, 0.4988], ["O", 0.481, 0.1685, 0.8562], ["O", 0.7565, 0.0207, 0.5526], ["O", 0.0771, 0.414, 0.5203], ["O", 0.2792, 0.0494, 0.7572], ["Mg", 0.5593, 0.5617, 0.5847], ["O", 0.4832, 0.5235, 0.5123], ["O", 0.4992, 0.5369, 0.3941], ["O", 0.9032, 0.5652, 0.7447], ["O", 0.0968, 0.8353, 0.352], ["O", 0.9054, 0.3542, 0.6947], ["O", 0.3672, 0.4706, 0.603], ["Hf", 0.9015, 0.0054, 0.7754], ["O", 0.1579, 0.6652, 0.3962], ["Hf", 0.2807, 0.9307, 0.5347], ["O", 0.7976, 0.6137, 0.3082], ["Mg", 0.4694, 0.7084, 0.3073], ["Hf", 0.6322, 0.6323, 0.448], ["O", 0.9086, 0.5191, 0.4184], ["O", 0.784, 0.733, 0.5067], ["O", 0.9479, 0.8524, 0.7845], ["Hf", 0.0889, 0.5455, 0.7357], ["O", 0.4376, 0.669, 0.8282], ["O", 0.6341, 0.8036, 0.3441], ["O", 0.4305, 0.9341, 0.7952], ["Hf", 0.5495, 0.8666, 0.8257], ["Hf", 0.2779, 0.4567, 0.5368], ["O", 0.677, 0.3169, 0.6666], ["O", 0.5897, 0.7875, 0.4593], ["O", 0.2386, 0.3741, 0.8776], ["O", 0.5062, 0.0576, 0.7083], ["O", 0.1244, 0.1574, 0.6795], ["Hf", 0.0281, 0.5253, 0.5767], ["Hf", 0.6197, 0.8244, 0.6771], ["O", 0.7916, 0.7084, 0.394], ["Hf", 0.9536, 0.7414, 0.5274], ["Hf", 0.8078, 0.6838, 0.7497], ["Hf", 0.9676, 0.197, 0.4256], ["O", 0.4392, 0.8914, 0.5382], ["Hf", 0.1573, 0.5423, 0.3425], ["Hf", 0.443, 0.1956, 0.3738], ["O", 0.0628, 0.6069, 0.6541], ["O", 0.6274, 0.6017, 0.7777], ["O", 0.2683, 0.894, 0.6756], ["Hf", 0.3672, 0.8448, 0.7274], ["O", 0.9599, 0.5618, 0.5097], ["Mg", 0.403, 0.0807, 0.6521], ["H", 0.3136, 0.3229, 0.1894], ["H", 0.9767, 0.9702, 0.2837], ["H", 0.8114, 0.5924, 0.2751], ["H", 0.6333, 0.3953, 0.307], ["H", 0.8668, 0.1583, 0.8466], ["H", 0.3103, 0.4665, 0.8817], ["H", 0.546, 0.034, 0.8897], ["H", 0.462, 0.2334, 0.8708]]}, "definitions": "The barrier for holes is the channel's valence edge less the insulator's, and that for electrons is the insulator's conduction edge less the channel's. By our own rule, the glass's valence edge passes over one filled level for every 20 anions, which in oxides usually puts it 0.2 to 0.7 eV under the highest, and with nitrogen can put it further. Its conduction edge passes over up to as many empty levels that are spread over fewer than ten atoms.", "run_times": ["r²SCAN and HSE06 on the channel in our DFT code, 2 runs (3 to 12 atoms): 24 to 45 s each on 16 vCPUs (AMD EPYC, Intel Xeon).", "melt, quench and vibrations of the glass with PET-MAD, 6 runs (108 atoms): 838 to 2,374 s each on 4 vCPUs (AMD EPYC, Intel Xeon).", "r²SCAN relaxation of the glass in our DFT code, 6 runs (108 atoms): 96 to 877 s each on 16 vCPUs (AMD EPYC).", "levels of the glass in our DFT code, once with HSE06 and twice with dielectric-dependent PBE0, 6 runs (108 atoms): 447 to 866 s each on 16 vCPUs (AMD EPYC).", "melt and quench of the film with PET-MAD, 16 runs (139 atoms): 1,595 to 2,445 s each on 4 vCPUs (AMD EPYC).", "relaxation of the sheet on the film with PET-MAD and D3, 16 runs (175 atoms): 423 to 785 s each on 4 vCPUs (AMD EPYC).", "r²SCAN+rVV10 relaxation of the stack in our DFT code, 16 runs (175 atoms): 116 to 274 s each on 16 vCPUs (AMD EPYC, Intel Xeon)."]}